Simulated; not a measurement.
{"formula": "CBrF3", "space_group": "P2_1/c", "property": "band gap", "method": {"name": "HSE06, without phonons or spin–orbit coupling, but for the values that name the coupling", "program": "dft", "known_error": "In our tests on crystals of molecules or rare-gas atoms, HSE06's gap was 2 to 4.6 eV narrower than our G₀W₀'s and 3.8 narrower than one measured band gap, though 0.3 above one edge of absorption."}, "notes": ["HSE06's band edges were sought on its k-mesh, at points where the ground state's bands lie at or near their edges, and where its own levels pointed to a narrower gap. So a place that symmetry doesn't fix is usually taken from those bands, and is only rough.", "Coordinates of k are in the reciprocal axes of the conventional cell."], "values": {"band_gap_eV": 6.47, "gap_type": "indirect", "valence_top_at": "near k = (0.46, 0.37, 0)", "conduction_bottom_at": "Γ", "least_direct_gap_eV": 6.52, "least_direct_gap_at": "near k = (0.01, 0, 0.14)", "band_gap_with_spin_orbit_eV": 6.42}, "structure": {"cell": {"a": 7.821, "b": 5.776, "c": 8.035, "beta": 112.58}, "sites": [["C", "4e", 0.1943, 0.1165, 0.3107], ["Br", "4e", 0.3482, 0.6121, 0.7579], ["F", "4e", 0.0303, 0.1284, 0.1751], ["F", "4e", 0.1687, 0.0602, 0.4594], ["F", "4e", 0.2743, 0.1769, 0.834]], "relaxed_in": "r²SCAN+rVV10", "starting_structure": "a measured one from the Crystallography Open Database"}, "ground_state": {"method": "r²SCAN+rVV10", "program": "dft", "energy_above_hull_meV_per_atom": 86, "band_gap_eV": 5.38, "magnetic_order": "none"}, "notes_on_the_results": {"notes": ["The gap with spin–orbit coupling is HSE06's, less the 0.05 eV that the coupling takes from the gap in r²SCAN on this structure."]}, "run_times": {"this_property": ["HSE06 single point with band energies (20 atoms, 24 k-points, bands at 6 k-points): 26 s on 16 vCPUs (Intel Xeon).", "r²SCAN single point, 2 runs (20 atoms): 14 s (120 k-points) and 19 s (36 k-points) on 4 vCPUs.", "r²SCAN single point with band energies, 3 runs (20 atoms, 36 k-points): from 10 s (bands at 11 k-points) to 20 s (bands at 76 k-points) on 4 vCPUs (Intel Xeon 6975P-C), summing to 43 s.", "r²SCAN+SOC single point with band energies (20 atoms, 36 k-points, with a search for the band edges over many further k-points): 15 s on 16 vCPUs (AMD EPYC).", "Together these used 16 vCPU-minutes.", "Of these, the runs added for a study of the band edges with spin–orbit coupling (methods run: r²SCAN, r²SCAN+SOC) used 9.1 vCPU-minutes.", "A calculation may also rest on runs that weren't added for it."]}}